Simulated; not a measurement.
{"formula": "Sc2NiPt", "space_group": "Fm-3m", "property": "plasma frequency and Fermi velocity", "method": {"name": "r²SCAN", "program": "The DFT code and BoltzTraP2 26.3.1", "known_error": "In our tests on 28 metals, its plasma frequencies missed the measured ones by 13% in the median and were mostly too high, most of all in the magnets Fe and FeSn, at 1.7 and 2.6 times the measured."}, "notes": ["BoltzTraP2 interpolated the bands from 120 irreducible k-points. The sums over the Fermi surface are at 300 K, without spin–orbit coupling. The plasma frequency is Drude's, unscreened. All electrons are taken to have one mean free path λ, which isn't calculated. Correlations that make electrons heavier are left out."], "values": {"plasma_frequency_eV": 6.17, "rms_fermi_velocity_1e5_m_per_s": 6.23, "resistivity_times_mean_free_path_1e-16_ohm_m2": 8.31}, "structure": {"cell": {"a": 6.444}, "sites": [["Sc", "8c", 0.25, 0.25, 0.25], ["Ni", "4a", 0, 0, 0], ["Pt", "4b", 0.5, 0.5, 0.5]], "relaxed_in": "r²SCAN", "starting_structure": "a calculated one from the Open Quantum Materials Database"}, "ground_state": {"method": "r²SCAN", "program": "dft", "energy_above_hull_meV_per_atom": 0, "magnetic_order": "none"}, "notes_on_the_results": {"notes": ["On their own k-mesh, these sums have 0.63 states per eV and atom at the Fermi level."]}, "run_times": {"this_property": ["r²SCAN single point with band energies, 3 runs (4 atoms, 9×9×9 k-mesh): from 6 s (bands at 120 k-points) to 11 s (bands at 320 k-points) on 4 vCPUs (AMD EPYC), summing to 24 s.", "BoltzTraP2, band interpolation and Boltzmann transport, 2 runs (4 atoms, 4 bands): 11 s (120 irreducible k-points) and 12 s (47 irreducible k-points) on 4 vCPUs (Intel Xeon).", "Together these used 3.1 vCPU-minutes."]}}